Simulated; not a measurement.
{"formula": "FeNF2", "space_group": "C2/m", "property": "surface energy and band edges", "of": {"face": "(4 0 -1)", "termination": "F, with Fe at 0.22 Å beneath it as cut"}, "method": {"name": "r²SCAN+U+rVV10 (U = 2.5 eV on Fe) on a slab, with HSE06 for the band edges that are marked so", "program": "dft", "known_error": "Magnets with a gap are untested, and on ten faces of other crystals ionisation energies were on average 0.8 eV too low in r²SCAN and 0.4 eV off in HSE06, and up to 1.7 and 1.1 too low. No slab in those tests had a U."}, "notes": ["The slab was started in the crystal's magnetic order, and no other was tried at the face.", "The band edges are the crystal's own, and leave out the face's states in the gap.", "Layers, chains or molecules can stay where the learned potential left them, with forces under the limit, so the outer atoms' moves are unsure.", "The moments are sizes, for each element's outermost atoms, however deep those lie. Each is within a sphere whose radius is about 0.4 of its atom's shortest bond, so a change in that bond at the face changes the value by that alone.", "The cut breaks 4.7 Fe–F (2.01 Å) bonds per nm², for the two new faces together.", "The slab is bare and stoichiometric. A learned potential (PET-OMat) chose its cut and starting positions, from which r²SCAN+U+rVV10 relaxed it, with its middle held. A reconstruction may have been missed.", "The remaining notes are on the crystal's structure and ground state.", "In our tests on five chlorides and bromides, the gap in r²SCAN with a U was up to 1.5 eV too narrow. We have tested no fluoride, whose gap may be several eV too narrow.", "r²SCAN+U+rVV10 can choose the wrong magnetic order, or give one to a crystal that really has none."], "caution": "Some of these results are doubtful; see the notes after them.", "structure": {"cell": {"a": 14.122, "b": 3.335, "c": 5.456, "beta": 91.78}, "sites": [["Fe", "4i", 0.2478, 0, 0.2506], ["N", "4i", 0.0101, 0, 0.0976], ["F", "4i", 0.1842, 0, 0.5742], ["F", "4i", 0.3163, 0, 0.9323]], "relaxed_in": "r²SCAN+U+rVV10 (U = 2.5 eV on Fe)", "starting_structure": "a calculated one from the Alexandria database", "slab": {"atoms": 48, "thickness_A": 18.0, "surface_cell": {"a": 3.34, "b": 12.92, "gamma": 82.6}}}, "values": {"surface_energy_J_per_m2": 0.23, "ionisation_energy_eV": 5.95, "electron_affinity_eV": 2.61, "ionisation_energy_hse06_eV": 6.22, "electron_affinity_hse06_eV": 2.19, "gap_at_face_eV": 2.94, "filled_surface_states_above_valence_top_eV": 0.11, "empty_surface_states_below_conduction_bottom_eV": 0.29, "tensile_surface_stress_averaged_over_directions_N_per_m": 0.5, "outer_atoms_move_out_from_slab_middle_A": {"F": 0.01}, "moment_within_spheres_of_topmost_atoms_μB": {"Fe": 3.42}, "their_moment_within_spheres_in_the_crystal_μB": {"Fe": 3.45}}, "ground_state": {"method": "r²SCAN+U+rVV10", "program": "dft", "energy_above_hull_meV_per_atom": 99, "magnetic_order": "ferromagnetic", "kind_of_order_is_decided_in_this_method": false}, "notes_on_the_results": {"notes": ["Those differ slightly, which adds to the error of any difference between the runs, and can by itself fail a check.", "Relaxing moves N atoms by up to 3.1 Å, so the values are of a face that has rearranged, and may no longer end as it was cut.", "In HSE06 the crystal and the slab may have their open shells in different states, so its band edges are less sure.", "In the slab's middle, the orbitals that have a U started from the crystal's own filling. Near its faces they went on from a thinner slab's, which had started from that too. The free atoms were slightly shaken. Some or all of the outer Fe ions ended in another filling than the crystal's. The outer ions' other fillings weren't searched, and one may lie lower.", "The remaining notes are on the crystal's structure and ground state.", "The crystal's relaxation moved far from the starting structure.", "The crystal's relaxation began in space group P-1 with 8 atoms in the primitive cell, and ended within 0.03 Å of the higher symmetry of space group C2/m.", "The magnetic order is undecided, since the lowest states are too close to rank with confidence."]}, "run_times": {"this_property": ["The learned potential PET-OMat, first guess at the structure, which DFT may not use (8 atoms): 15 s on 4 vCPUs (AMD EPYC).", "The learned potential PET-OMat, screening and relaxations of candidate slabs, 3 runs (at most 96 atoms): from 1.7 min (1 face) to 3.1 min (15 faces) on 16 vCPUs (Intel Xeon), summing to 7.0 min.", "r²SCAN+U+rVV10 single point, 10 runs (spin-polarised): from 5 s (8 atoms, 108 k-points) to 81 s (48 atoms, 12 k-points, cell with vacuum) on 16 vCPUs, summing to 6.5 min.", "r²SCAN+U+rVV10 single point, 3 runs (spin-polarised): from 12 s (8 atoms, 96 k-points) to 47 s (16 atoms, 12 k-points, cell with vacuum) on 4 vCPUs (Intel Xeon), summing to 72 s.", "r²SCAN+U+rVV10 relaxation in a fixed cell, 7 runs (spin-polarised): from 18 s (8 atoms, 108 k-points, 9 steps) to 4.8 min (48 atoms, 10 k-points, cell with vacuum, 9 steps) on 16 vCPUs, summing to 12 min.", "r²SCAN+U+rVV10 single point with band energies, 3 runs (spin-polarised, cell with vacuum): from 84 s (24 atoms, 24 k-points, bands at 53 k-points) to 3.9 min (48 atoms, 12 k-points, bands at 29 k-points) on 16 vCPUs (Intel Xeon), summing to 7.9 min.", "r²SCAN+U+rVV10 single point with band energies, 2 runs (8 atoms, bands at 1 k-point, spin-polarised): 9 s (54 k-points) and 9 s (48 k-points) on 4 vCPUs (Intel Xeon).", "HSE06 single point with band energies (8 atoms, 54 k-points, bands at 4 k-points, spin-polarised): 39 s on 16 vCPUs (Intel Xeon).", "HSE06 single point with band energies (8 atoms, 54 k-points, bands at 1 k-point, spin-polarised): 24 s on 16 vCPUs (AMD EPYC).", "HSE06 single point, 3 runs (spin-polarised, cell with vacuum): from 12 min (16 atoms, 12 k-points) to 49 min (32 atoms, 4 k-points) on 16 vCPUs, summing to 75 min.", "r²SCAN+U+rVV10 relaxation in a fixed cell, 2 runs (32 atoms, 10 k-points, spin-polarised, cell with vacuum): 56 min (48 steps) and 69 min (42 steps) on 16 vCPUs.", "HSE06 single point, with its SCF unconverged (32 atoms, 4 k-points, spin-polarised, cell with vacuum): 3.5 min on 16 vCPUs (Intel Xeon).", "Together these used 64 vCPU-hours.", "These runs were for 3 cuts of its faces together."]}}